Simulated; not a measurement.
{"formula": "Sc6Mg5In", "space_group": "Cmmm", "property": "plasma frequency and Fermi velocity", "method": {"name": "r²SCAN", "program": "The DFT code and BoltzTraP2 26.3.1", "known_error": "In our tests on 28 metals, its plasma frequencies missed the measured ones by 13% in the median and were mostly too high, most of all in the magnets Fe and FeSn, at 1.7 and 2.6 times the measured."}, "notes": ["BoltzTraP2 interpolated the bands from 5860 irreducible k-points. The sums over the Fermi surface are at 300 K, without spin–orbit coupling, averaged over magnetic domains. The plasma frequency is Drude's, unscreened. All electrons are taken to have one mean free path λ, which isn't calculated. Correlations that make electrons heavier are left out.", "These are the figures of the magnetic order that is given, and can change much with that order."], "caution": "The crystal's structure or ground state is in some doubt; see the notes after the results.", "values": {"plasma_frequency_eV": 2.91, "rms_fermi_velocity_1e5_m_per_s": 2.93, "resistivity_times_mean_free_path_1e-16_ohm_m2": 19.2, "lowest_plasma_frequency_eV": 2.52, "highest_plasma_frequency_eV": 3.23, "resistivity_times_mean_free_path_along_best_axis_1e-16_ohm_m2": 15.7, "resistivity_times_mean_free_path_along_worst_axis_1e-16_ohm_m2": 25.0}, "structure": {"cell": {"a": 5.082, "b": 15.257, "c": 7.111}, "sites": [["Sc", "4k", 0, 0, 0.2497], ["Sc", "8n", 0, 0.3337, 0.2498], ["Mg", "2b", 0.5, 0, 0], ["Mg", "4i", 0, 0.1665, 0], ["Mg", "4j", 0, 0.1698, 0.5], ["In", "2c", 0.5, 0, 0.5]], "relaxed_in": "r²SCAN", "starting_structure": "a calculated one from the Alexandria database"}, "ground_state": {"method": "r²SCAN", "program": "dft", "energy_above_hull_meV_per_atom": 3, "magnetic_order": "antiferromagnetic", "kind_of_order_is_decided_in_this_method": false}, "notes_on_the_results": {"notes": ["The plasma frequency is 3.23 eV along a, 2.94 along b and 2.52 along c, with a root mean square of 2.91. On their own k-mesh, these sums have 0.87 states per eV and atom at the Fermi level.", "The resistivity times λ is 15.7 × 10⁻¹⁶ Ω m² along a, 19.0 along b and 25.0 along c, with a harmonic mean of 19.2.", "The remaining notes are on the crystal's structure and ground state.", "The magnetic order is undecided, since the lowest states are too close to rank with confidence. DFT often gives a metal weak moments that the real one lacks, so this one's may not be real.", "In its magnetic order, a distortion strains the crystal by up to 1.0% and shifts atoms by up to 0.01 Å, which is averaged out in the structure that is given."]}, "run_times": {"this_property": ["r²SCAN single point with band energies, 24 runs (24 atoms, 210 k-points, spin-polarised): from 93 s (bands at 48 k-points) to 4.9 min (bands at 586 k-points) on 16 vCPUs (AMD EPYC), summing to 81 min.", "BoltzTraP2, band interpolation and Boltzmann transport, 5 runs (24 atoms): from 3 s (26 bands, 48 irreducible k-points) to 29 s (30 bands, 2,072 irreducible k-points) on 4 vCPUs (AMD EPYC), summing to 50 s.", "BoltzTraP2, band interpolation and Boltzmann transport (24 atoms, 30 bands, 5,860 irreducible k-points): 1.9 min on 32 vCPUs (AMD EPYC).", "Together these used 23 vCPU-hours."]}}